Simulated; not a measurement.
{"formula": "InTa3O9", "space_group": "P2_1/m", "property": "quasiparticle band gap", "method": {"name": "G₀W₀ from r²SCAN, without phonons or spin–orbit coupling, but for the values that name the coupling", "program": "dft", "known_error": "In our tests on 47 oxides of early transition metals, G₀W₀ from r²SCAN was nearly always too wide: by 0.3 eV on average against ten band gaps, and by 1.2 against 37 edges of absorption. With Ti, V or Cr that is probably partly because our basis is incomplete."}, "notes": ["For the gap with spin–orbit coupling, each band edge is moved as the coupling moves it in r²SCAN.", "Excitons absorb light below this gap: by some tens of meV in a covalent semiconductor, by up to several tenths of an eV in an oxide, and by 1 to 4 eV where molecular ions or separate groups, such as NO₂⁻ or VO₄³⁻, hold them.", "The DFT code gives the quasiparticle levels, and our own scripts extrapolate them in plane waves and k-points and interpolate them onto a denser mesh of k-points.", "Coordinates of k are in the reciprocal axes of the conventional cell."], "caution": "The crystal's structure or ground state is in some doubt; see the notes after the results.", "values": {"band_gap_eV": 4.69, "gap_type": "indirect, but nearly direct", "valence_top_at": "Γ", "conduction_bottom_at": "zone-boundary point k = (0.5, 0, −0.5)", "least_direct_gap_eV": 4.77, "least_direct_gap_at": "zone-boundary point k = (0.5, 0, −0.5)", "numerical_error_eV": 0.08, "quasiparticle_weight_at_valence_top": 0.75, "quasiparticle_weight_at_conduction_bottom": 0.81, "gap_between_the_same_states_in_r²SCAN_eV": 3.49, "gap_between_the_same_states_with_bare_exchange_eV": 13.3, "band_gap_with_spin_orbit_eV": 4.68, "least_direct_gap_with_spin_orbit_eV": 4.75}, "structure": {"cell": {"a": 5.126, "b": 7.393, "c": 8.279, "beta": 91.99}, "sites": [["In", "2e", 0.0268, 0.25, 0.4411], ["Ta", "2a", 0, 0, 0], ["Ta", "4f", 0.474, 0.0078, 0.6964], ["O", "2e", 0.1083, 0.25, 0.9766], ["O", "2e", 0.3244, 0.25, 0.6502], ["O", "2e", 0.3955, 0.25, 0.3177], ["O", "4f", 0.15, 0.5691, 0.7854], ["O", "4f", 0.2552, 0.5527, 0.4718], ["O", "4f", 0.3287, 0.5601, 0.1204]], "relaxed_in": "r²SCAN", "starting_structure": "a calculated one from the Materials Project"}, "ground_state": {"method": "r²SCAN", "program": "dft", "energy_above_hull_meV_per_atom": 55, "band_gap_eV": 3.49, "band_gap_with_spin_orbit_eV": 3.48, "magnetic_order": "none"}, "notes_on_the_results": {"notes": ["On 24 k-points, with the screening and the empty bands cut off at 100 eV, G₀W₀'s gap is an unconverged 4.39 eV. Extrapolating the mesh, from 12 and 24 points, changes that by −0.01 eV. Extrapolating the basis, by runs with harder PAW files and cutoffs of up to 260 eV on a coarser mesh, and by a remainder that is fitted to higher cutoffs in small cells, changes it by +0.31 eV. An edge lies between the mesh's points, where the correction is interpolated. The numerical error is about ±0.08 eV, mostly from the basis.", "Spin–orbit coupling changes r²SCAN's gap by under 0.02 eV.", "The remaining notes are on the crystal's structure and ground state.", "Learned potentials relaxed some other structures of this formula and put them higher, and DFT didn't calculate them, so one may still be lower."]}, "run_times": {"this_property": ["G₀W₀@r²SCAN quasiparticle energies with their ground state, 3 runs (26 atoms): from 30 s (12 k-points, 818 bands, 100 eV screening cutoff) to 3.0 min (2 k-points, 3,141 bands, 260 eV screening cutoff) on 16 vCPUs (Intel Xeon), summing to 4.8 min.", "G₀W₀@r²SCAN quasiparticle energies with their ground state, 3 runs (26 atoms, 2 k-points): from 33 s (818 bands, 100 eV screening cutoff) to 3.5 min (1,665 bands, 165 eV screening cutoff) on 4 vCPUs (Intel Xeon), summing to 5.8 min.", "r²SCAN single point with band energies (26 atoms, 36 k-points, bands at 11 k-points): 27 s on 4 vCPUs (Intel Xeon).", "r²SCAN+SOC single point with band energies (26 atoms, 36 k-points, with a search for the band edges over many further k-points): 25 s on 16 vCPUs (Intel Xeon).", "Together these used 1.8 vCPU-hours."]}}